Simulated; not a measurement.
{"formula": "YBi(AsO4)2", "space_group": "I-4m2", "property": "large polarons", "method": {"name": "r²SCAN, by Fröhlich's model and Feynman's solution of it, from the band masses, the Born charges and the vibrations at Γ", "program": "dft", "known_error": "In our tests on six simple semiconductors and halides, the electrons' coupling lay within 20% of the value that follows from measurements in five (listed by Devreese, arXiv:cond-mat/0004497) and was half of it in CuCl (whose measured phonon we took from memory), and holes, edges of d or f bands and compounds of Pb, Bi or Po weren't tested."}, "notes": ["Spin–orbit coupling is left out. Where an edge is made of the levels of Bi or As, other than s levels, it can change that carrier's mass severalfold, and the other values change with the mass.", "Masses are in electron masses, at the polar phonons' energy from each band edge, and α is the Fröhlich coupling. The model leaves out short-range forces, which can trap a carrier whatever its α.", "Here k is in the reciprocal vectors of the cell that is given.", "The remaining notes are on the crystal's structure and ground state.", "With spin–orbit coupling a gap in r²SCAN is usually too narrow, so it needn't be nearer the real one than the gap without."], "values": {"electron_frohlich_coupling": 2.54, "electron_polaron_binding_meV": 142, "electron_polaron_mass_m_e": 1.0, "hole_frohlich_coupling": 2.95, "hole_polaron_binding_meV": 167, "hole_polaron_mass_m_e": 1.6, "mean_longitudinal_polar_phonon_meV": 54}, "structure": {"cell": {"a": 7.176, "c": 6.371}, "sites": [["Y", "2a", 0, 0, 0], ["Bi", "2c", 0, 0.5, 0.25], ["As", "2b", 0, 0, 0.5], ["As", "2d", 0, 0.5, 0.75], ["O", "8i", 0.1764, 0, 0.676], ["O", "8i", 0.3171, 0, 0.0825]], "relaxed_in": "r²SCAN", "starting_structure": "a calculated one, made by putting other elements into a structure from the Materials Project or the Crystallography Open Database and relaxing it with the learned potential PET-OMat"}, "ground_state": {"method": "r²SCAN", "program": "dft", "energy_above_hull_meV_per_atom": 13, "magnetic_order": "none"}, "notes_on_the_results": {"notes": ["ε∞ is 3.87 and ε₀ is 16.3, and 1/ε∞ − 1/ε₀, as a mean over directions, is 0.197. The longitudinal polar modes that screen most lie between 27 and 111 meV. One mean stands for them only roughly.", "Electrons, at the zone-boundary point k = (0.5, 0.5, 0): the conductivity mass is 0.57, and α uses ⟨√m⟩² = 0.61. Summed over the polar modes, α is 2.54, and with a mean phonon of 54 meV the length √(ħ/2mω) is 10.7 Å. The polaron is bound by 142 meV, and its mass is 1.0. By direction and band, the masses run from about 0.41 to 1.4 or more, so one mass stands for them only roughly.", "Holes, at the zone-boundary point k = (0.5, 0.5, 0): the conductivity mass is 0.69, and α uses ⟨√m⟩² = 0.83. Summed over the polar modes, α is 2.95, and with a mean phonon of 54 meV the length √(ħ/2mω) is 9.2 Å. The polaron is bound by 167 meV, and its mass is 1.6. With the band's anisotropy, the coupling is taken to add to the polaron's mass as α = 3.69 would in a round band. By direction and band, the masses run from about 0.41 to 3.9 or more, so one mass stands for them only roughly.", "The remaining notes are on the crystal's structure and ground state.", "Without spin–orbit coupling, a wide gap in r²SCAN of an oxide of Bi is typically within about 10% of the measured edge of absorption."]}, "run_times": {"this_property": ["r²SCAN DFPT Γ-point phonons, permittivity and Born charges with their ground state (12 atoms, 4×4×4 k-mesh, further k-points of its own for the field's response): 28 s on 16 vCPUs (AMD EPYC).", "r²SCAN single point with band energies, 3 runs (12 atoms, 4×4×4 k-mesh): from 7 s (bands at 10 k-points) to 11 s (bands at 42 k-points) on 4 vCPUs (AMD EPYC), summing to 25 s.", "Together these used 9.1 vCPU-minutes."]}}